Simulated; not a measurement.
{"formula": "Bi2SnTe4", "space_group": "Cmcm", "property": "relaxed structure and formation energy", "method": {"name": "r²SCAN+rVV10", "program": "dft"}, "notes": ["A learned potential took the relaxation's first steps, and DFT finished it. No distortion of lower symmetry was looked for, except any that an order of spins or orbitals brings, so the crystal may be unstable against one.", "The hull is built from a list of measured and predicted phases of these elements, in the same method. Most of those were relaxed by a learned potential and then loosely by DFT, which in a few left the potential's cell as it was.", "Without spin–orbit coupling, which lowers free atoms of Tl, Pb, Bi and Po, the cohesive energy is too high.", "A label such as Te1 counts that element's sites, in the structure's order.", "The formation energy is relative to rhombohedral Bi, grey Sn and trigonal Te.", "Without spin–orbit coupling, the gap in r²SCAN+rVV10 of a compound of Pb, Bi or Po can be far wider than the real one, as it is in PbTe and Bi₂Te₃.", "With spin–orbit coupling a gap in r²SCAN+rVV10 is usually too narrow, so it needn't be nearer the real one than the gap without."], "caution": "Some of these results are doubtful; see the notes after them.", "structure": {"cell": {"a": 4.387, "b": 14.582, "c": 15.125}, "sites": [["Bi", "8f", 0, 0.358, 0.0617], ["Sn", "4c", 0, 0.0899, 0.25], ["Te", "4a", 0, 0, 0], ["Te", "4c", 0, 0.4528, 0.25], ["Te", "8f", 0, 0.2762, 0.6248]], "relaxed_in": "r²SCAN+rVV10", "before_relaxation": {"source": "a calculated one from the Alexandria database", "space_group": "Cmcm", "cell": {"a": 4.426, "b": 14.813, "c": 15.261}, "sites": [["Bi", "8f", 0, 0.3581, 0.0617], ["Sn", "4c", 0, 0.0893, 0.25], ["Te", "4a", 0, 0, 0], ["Te", "4c", 0, 0.4531, 0.25], ["Te", "8f", 0, 0.2756, 0.6243]]}}, "values": {"formation_energy_eV_per_atom": -0.21, "energy_above_hull_meV_per_atom": 69, "cohesive_energy_eV_per_atom": 2.86, "band_gap_eV": 0.44, "gap_is_direct": false, "least_direct_gap_eV": 0.7, "density_g_per_cm3": 7.19, "volume_Å3_per_atom": 34.56, "magnetic_order": "none", "formation_energy_with_spin_orbit_eV_per_atom": -0.148, "band_gap_with_spin_orbit_eV": 0.0, "states_at_fermi_level_with_spin_orbit_per_eV_per_atom": null, "dimensions_of_bonding": 3, "is_polar": false, "nearest_neighbours_Å": {"Sn–Te": 2.97, "Bi–Te": 3.06}, "neighbours": {"Bi": "6 Te at 3.06 to 3.17 Å [BiTe₆ octahedron]", "Sn": "6 Te (2 at 2.97 and 4 at 3.49 Å, the nearest two 95° apart) [2 more Te at 4.00 Å]", "Te1": "4 Bi at 3.16 Å", "Te2": "2 Sn at 2.97 Å and 2 Bi at 3.17 Å", "Te3": "3 Bi (1 at 3.06 and 2 at 3.09 Å) and 2 Sn at 3.49 Å"}, "lowest_mixture_of_other_formulas": [{"formula": "Bi4SnTe7", "space_group": "P-3m1", "share_of_atoms": 0.857, "formation_energy_eV_per_atom": -0.274, "structure_is_from": "the Materials Project"}, {"formula": "SnTe", "space_group": "Fm-3m", "share_of_atoms": 0.143, "formation_energy_eV_per_atom": -0.283, "structure_is_from": "the Materials Project"}], "energy_above_that_mixture_meV_per_atom": 65}, "measured": ["Measured on SnBi2Te4 (trigonal, R-3m): density 7.49 g/cm³ (calculated from lattice parameters).", "Measured on SnBi2Te4 (R-3m): formation enthalpy -0.2524 eV/atom (298 K, EMF).", "Measured on SnBi2Te4 (R-3m): formation enthalpy -170.5 kJ/mol (298 K, EMF)."], "notes_on_the_results": {"notes": ["The values with spin–orbit coupling rest on a further run, with no atom moved. All the others leave it out. In our tests on four compounds of Pb, formation energies lay 0.12 eV per atom below measured enthalpies on average without the coupling, and 0.03 below with it. Its states at the Fermi level have no value with spin–orbit coupling, since the mesh of k-points doesn't resolve so few.", "With a gap as narrow as this crystal's, r²SCAN+rVV10 can put the wrong valley lowest, as it does in Ge.", "Through its 6 Te, Bi shares edges with 5 Bi and 1 Sn, and corners with 3 Bi (Bi–Te–Bi 128 to 180°) and 6 Sn. Through its 6 Te, Sn shares faces with 2 Sn, edges with 2 Bi, and corners with 12 Bi.", "The crystal lies 69 meV per atom above another structure of this formula, one from the Materials Project in space group R-3m. That structure has a formation energy of −0.279 eV per atom and 33.9 Å³ per atom, and is listed with 7 atoms in its primitive cell. On its own mesh of k-points, that structure's gap is 1.1 eV in r²SCAN+rVV10.", "No moments survive from a start with parallel spins.", "The band gap is indirect, from a point near k = (0.15, 0, 0.02) to the zone-boundary point k = (0.5, 0.5, 0). The least direct gap lies at the zone-boundary point k = (0.5, 0.5, 0). Here k is in the reciprocal axes of the conventional cell.", "With spin–orbit coupling it has no gap, as the valence and conduction bands overlap by at least 0.09 eV."], "on_the_method": {"known_error": "On compounds with a large volume per atom in our tests, it missed measured formation enthalpies by 0.06 eV per atom and volumes by 1.7% on average. Its competing phases and elements may have used any of our builds. Put on one zero, their energies agreed within 0.13 meV per atom in nine of ten, but about one magnetic run in fifty ended in another state."}}, "run_times": {"relaxation_and_ground_state": ["The learned potential PET-MAD, first guess at the structure, which DFT may not use (14 atoms): 11 s on 4 vCPUs (AMD EPYC).", "r²SCAN+rVV10 single point, 3 runs (14 atoms): from 9 s (24 k-points) to 17 s (24 k-points, spin-polarised) on 4 vCPUs (AMD EPYC), summing to 41 s.", "r²SCAN+rVV10 relaxation (14 atoms, 48 k-points, 10 steps): 41 s on 16 vCPUs (Intel Xeon).", "r²SCAN+rVV10 single point with band energies, 4 runs (14 atoms, 48 k-points): from 11 s (bands at 13 k-points) to 24 s (bands at 71 k-points) on 16 vCPUs, summing to 62 s.", "r²SCAN+rVV10+SOC single point with band energies (14 atoms, 24 k-points, bands at 11 k-points): 23 s on 16 vCPUs (Intel Xeon).", "r²SCAN+rVV10+SOC single point with density of states (14 atoms, 40 k-points, 320-point k-mesh for the density of states): 8.2 min on 16 vCPUs (Intel Xeon).", "Together these used 2.8 vCPU-hours."]}}